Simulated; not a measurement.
{"formula": "ScNi4As2", "space_group": "P4_2/mnm", "property": "plasma frequency and Fermi velocity", "method": {"name": "r²SCAN", "program": "The DFT code and BoltzTraP2 26.3.1", "known_error": "In our tests on 28 metals, its plasma frequencies missed the measured ones by 13% in the median and were mostly too high, most of all in the magnets Fe and FeSn, at 1.7 and 2.6 times the measured."}, "notes": ["BoltzTraP2 interpolated the bands from 1841 irreducible k-points. The sums over the Fermi surface are at 300 K, without spin–orbit coupling. The plasma frequency is Drude's, unscreened. All electrons are taken to have one mean free path λ, which isn't calculated. Correlations that make electrons heavier are left out."], "structure": {"cell": {"a": 7.046, "c": 3.71}, "sites": [["Sc", "2a", 0, 0, 0], ["Ni", "8i", 0.1551, 0.589, 0], ["As", "4f", 0.2827, 0.2827, 0]], "relaxed_in": "r²SCAN", "starting_structure": "a calculated one from the Materials Project"}, "values": {"plasma_frequency_eV": 2.96, "rms_fermi_velocity_1e5_m_per_s": 2.79, "resistivity_times_mean_free_path_1e-16_ohm_m2": 17.0, "lowest_plasma_frequency_eV": 2.45, "highest_plasma_frequency_eV": 3.78, "resistivity_times_mean_free_path_along_best_axis_1e-16_ohm_m2": 10.7, "resistivity_times_mean_free_path_along_worst_axis_1e-16_ohm_m2": 24.3}, "ground_state": {"method": "r²SCAN", "program": "dft", "energy_above_hull_meV_per_atom": 0, "magnetic_order": "none"}, "notes_on_the_results": {"notes": ["The plasma frequency is 2.45 eV in the ab plane and 3.78 along c, with a root mean square of 2.96.", "The resistivity times λ is 24.3 × 10⁻¹⁶ Ω m² in the ab plane and 10.7 along c, with a harmonic mean of 17.0."]}, "run_times": {"this_property": ["r²SCAN single point with band energies (14 atoms, 224 k-points, bands at 54 k-points): 14 s on 4 vCPUs (AMD EPYC).", "r²SCAN single point with band energies, 10 runs (14 atoms, 224 k-points): from 10 s (bands at 120 k-points) to 30 s (bands at 728 k-points) on 16 vCPUs (AMD EPYC), summing to 3.4 min.", "BoltzTraP2, band interpolation and Boltzmann transport, 5 runs (14 atoms, 8 bands): from 3 s (294 irreducible k-points) to 27 s (1,841 irreducible k-points) on 4 vCPUs (AMD EPYC), summing to 43 s.", "Together these used 58 vCPU-minutes."]}}